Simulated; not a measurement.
{"formula": "InGeS3", "space_group": "C2/m", "property": "Bader charges", "method": {"name": "r²SCAN+rVV10, with Bader's analysis of the density", "program": "our DFT code", "known_error": "In our tests on over 100 crystals, our DFT code's and VASP's mean charges of an element differed by 0.01 e in the median, and by about 0.3 e at most, in perchlorates, where our DFT code's match a calculation with all the electrons."}, "notes": ["Sites are numbered by element in the order of the structure's list, and are given only where an element's atoms differ by 0.05 e or more.", "A Bader charge is not an oxidation state: in a salt it's usually smaller, and in an alloy it also counts how the atoms share the space.", "Our own script averages the atoms' charges, and gives any maximum of the density on a bond between two like atoms of a non-metal or metalloid to those atoms."], "caution": "The crystal's structure or ground state is in some doubt; see the notes after the results.", "structure": {"cell": {"a": 12.357, "b": 3.628, "c": 10.1, "beta": 90.83}, "sites": [["In", "4i", 0.0955, 0, 0.4294], ["Ge", "4i", 0.3999, 0, 0.201], ["S", "4i", 0.1456, 0, 0.9227], ["S", "4i", 0.3097, 0, 0.3903], ["S", "4i", 0.4227, 0, 0.7581]], "relaxed_in": "r²SCAN+rVV10", "starting_structure": "a calculated one from the Alexandria database"}, "values": {"mean_charges_e": {"In": 1.02, "Ge": 1.4, "S": -0.81}, "charges_of_unlike_sites_e": {"S1": -0.69, "S2": -0.92, "S3": -0.82}, "mean_basin_volumes_Å3": {"In": 18.2, "Ge": 13.3, "S": 27.2}}, "ground_state": {"method": "r²SCAN+rVV10", "program": "our DFT code", "energy_above_hull_meV_per_atom": 87, "magnetic_order": "none"}, "notes_on_the_results": {"notes": ["The remaining notes are on the crystal's structure and ground state.", "The crystal lies 87 meV per atom above another structure of this formula, one from our own calculations in space group R-3.", "At its size, the gap in r²SCAN+rVV10 is typically 20 to 40% too narrow, by our tests, and can be under half the real one."]}, "run_times": {"this_property": ["Our DFT code, r²SCAN+rVV10 single point with Bader charges (10 atoms, 160 k-points): 26 s on 4 vCPUs (AMD EPYC)."]}}